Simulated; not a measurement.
{"formula": "CaFe6As4", "space_group": "P-6m2", "property": "Bader charges", "method": {"name": "r²SCAN, with Bader's analysis of the density", "program": "our DFT code", "known_error": "In our tests on over 100 crystals, our DFT code's and VASP's mean charges of an element differed by 0.01 e in the median, and by about 0.3 e at most, in perchlorates, where our DFT code's match a calculation with all the electrons."}, "notes": ["Sites are numbered by element in the order of the structure's list, and are given only where an element's atoms differ by 0.05 e or more.", "A Bader charge is not an oxidation state: in a salt it's usually smaller, and in an alloy it also counts how the atoms share the space.", "Our own script averages the atoms' charges, and gives any maximum of the density on a bond between two like atoms of a non-metal or metalloid to those atoms.", "Electrons between the atoms, as in an electride, count as an atom's unless the density has a maximum there.", "The remaining notes are on the crystal's structure and ground state.", "r²SCAN puts the magnetic metals Cr, Fe and Co too low in energy beside many of their compounds, so one that has been made can seem unstable, most of all where that element is among its competing phases.", "r²SCAN can give a metal moments that are too large, or that the real one lacks, and can choose the wrong order."], "caution": "The crystal's structure or ground state is in some doubt; see the notes after the results.", "values": {"mean_charges_e": {"Ca": 1.36, "Fe": 0.43, "As": -0.98}, "charges_of_unlike_sites_e": {"Fe1": 0.5, "Fe2": 0.36}, "mean_basin_volumes_Å3": {"Ca": 12.6, "Fe": 12.1, "As": 20.4}}, "structure": {"cell": {"a": 7.041, "c": 3.886}, "sites": [["Ca", "1a", 0, 0, 0], ["Fe", "3j", 0.5494, 0.4506, 0], ["Fe", "3k", 0.2129, 0.7871, 0.5], ["As", "1c", "1/3", "2/3", 0], ["As", "3k", 0.8205, 0.1795, 0.5]], "relaxed_in": "r²SCAN", "starting_structure": "a calculated one from the Alexandria database"}, "ground_state": {"method": "r²SCAN", "program": "our DFT code", "energy_above_hull_meV_per_atom": 100, "magnetic_order": "antiferromagnetic"}, "notes_on_the_results": {"notes": ["The remaining notes are on the crystal's structure and ground state.", "In its magnetic order, a distortion strains the crystal by up to 0.5% and shifts atoms by up to 0.04 Å, which is averaged out in the structure that is given."]}, "run_times": {"this_property": ["Our DFT code, r²SCAN single point with Bader charges (22 atoms, 256 k-points, spin-polarised): 6.7 min on 16 vCPUs (Intel Xeon)."]}}